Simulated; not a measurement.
{"formula": "Ca3Au2In", "space_group": "P4/mmm", "property": "plasma frequency and Fermi velocity", "method": {"name": "r²SCAN", "program": "The DFT code and BoltzTraP2 26.3.1", "known_error": "In our tests on 28 metals, its plasma frequencies missed the measured ones by 13% in the median and were mostly too high, most of all in the magnets Fe and FeSn, at 1.7 and 2.6 times the measured."}, "notes": ["BoltzTraP2 interpolated the bands from 355 irreducible k-points. The sums over the Fermi surface are at 300 K, without spin–orbit coupling. The plasma frequency is Drude's, unscreened. All electrons are taken to have one mean free path λ, which isn't calculated. Correlations that make electrons heavier are left out."], "structure": {"cell": {"a": 3.602, "c": 11.582}, "sites": [["Ca", "1a", 0, 0, 0], ["Ca", "2g", 0, 0, 0.3132], ["Au", "2h", 0.5, 0.5, 0.1594], ["In", "1d", 0.5, 0.5, 0.5]], "relaxed_in": "r²SCAN", "starting_structure": "a calculated one from the Alexandria database"}, "values": {"plasma_frequency_eV": 5.63, "rms_fermi_velocity_1e5_m_per_s": 7.53, "resistivity_times_mean_free_path_1e-16_ohm_m2": 13.2, "lowest_plasma_frequency_eV": 4.48, "highest_plasma_frequency_eV": 6.13, "resistivity_times_mean_free_path_along_best_axis_1e-16_ohm_m2": 11.1, "resistivity_times_mean_free_path_along_worst_axis_1e-16_ohm_m2": 21.7}, "ground_state": {"method": "r²SCAN", "program": "dft", "energy_above_hull_meV_per_atom": 32, "magnetic_order": "none"}, "notes_on_the_results": {"notes": ["The plasma frequency is 6.13 eV in the ab plane and 4.48 along c, with a root mean square of 5.63. On their own k-mesh, these sums have 0.54 states per eV and atom at the Fermi level.", "The resistivity times λ is 11.1 × 10⁻¹⁶ Ω m² in the ab plane and 21.7 along c, with a harmonic mean of 13.2."]}, "run_times": {"this_property": ["r²SCAN single point with band energies, 2 runs (6 atoms, 288 k-points): 20 s (bands at 60 k-points) and 28 s (bands at 140 k-points) on 4 vCPUs (AMD EPYC).", "r²SCAN single point with band energies, 3 runs (6 atoms, 288 k-points): from 9 s (bands at 355 k-points) to 16 s (bands at 320 k-points) on 16 vCPUs (AMD EPYC), summing to 39 s.", "BoltzTraP2, band interpolation and Boltzmann transport, 3 runs (6 atoms, 7 bands): from 11 s (355 irreducible k-points) to 13 s (140 irreducible k-points) on 4 vCPUs (AMD EPYC), summing to 37 s.", "Together these used 16 vCPU-minutes."]}}